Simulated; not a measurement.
{"material": "HfNi₂Ga on ZnSe(110)", "family": "metallic compounds on III–V and II–VI semiconductors", "design": {"semiconductor": "ZnSe", "face": "(110)", "contact": "HfNi2Ga"}, "name": "HfNi₂Ga on ZnSe(110)", "semiconductor": "ZnSe", "semiconductor_face": "(110)", "contact": "HfNi2Ga", "contact_structure": "relaxed from COD 1523077", "contact_space_group": "Fm-3m", "spin": "none, so any magnetic order is left out", "terminating_element": null, "segregated_element": null, "method": "Periodic cells of alternating semiconductor and contact, each with two interfaces and its own orientation of the contact, which takes the strain. The learned potential PET-MAD chose each cell's endings and arrangement. Our DFT code then relaxed all but the semiconductor's middle in r²SCAN (PAW, 480 eV). A barrier joins r²SCAN's Fermi level to the bulk's HSE06 band edges through the electrostatic potential in that middle, with spin–orbit coupling in the valence edge. It and the interface energy are means of the cell's two interfaces. The interface energy is against the bulk semiconductor and the strained contact, whose strain energy is the learned potential's, at the chemical potentials given, and against the pure element for any added atoms. A relaxation has settled once its forces are under 0.12 eV/Å and the next step promises under 0.03 eV, or once they are under 0.35 eV/Å and two steps have gained under 0.03 eV.", "check_against_measurements": {"summary": "This method failed its comparison with measurements on such contacts. Against 47 published barriers of cleanly laid contacts on III–V crystals, nearly all pure metals and two on an antimony-covered face, it was 0.30 eV off (root mean square), and 0.19 eV too low on average. The difference between two contacts on one crystal was 0.22 eV off, which is worse than the 0.17 eV of predicting none, though the difference between two semiconductors under one metal did beat that. These compounds, the ordered alloys and interface energies are unchecked. So these values are this method's, and aren't known to be a real contact's.", "properties": {}}, "notes": ["a negative interface energy may mean that the two crystals gain by reacting, or may come from a free chemical potential's being put in the middle of its range. The barrier is that of the arrangements found, and another search could give a different one", "every interface is clean and at 0 K; the search lets the outer 3 to 4 Å of each crystal mix, which for a reactive metal can take up most or all of the contact, as that may be only 11 Å thick", "the search is short and can miss the lowest arrangement, and the barriers have no image lowering or band bending", "the k-mesh is shifted to leave out the zone's centre, so states at a band's very edge aren't sampled; a negative barrier means that the Fermi level lies in the band, and its size is rough", "VASP supplied the band edges' small steps from the k-mesh to the true extrema, and the spin–orbit shift", "the comparison with measurements above has no II–VI crystal; in a separate one, electron barriers on ZnS, ZnTe and CdTe were nearly 0.4 eV too low"], "caution": "Some of these results are doubtful; see the notes after them.", "electron_barrier_eV": 0.89, "hole_barrier_eV": 1.4, "hse06_band_gap_eV": 2.29, "interface_energy_J_per_m2": 0.48, "values_are": "means over the cells", "cells_without_a_result": 0, "barrier_standard_error_eV": 0.21, "barrier_standard_error_is": "from the difference between a cell's two interfaces", "chemical_potentials_against_the_elements_eV": {"Zn": -0.85, "Se": -0.85, "Hf": -0.74, "Ni": -0.37, "Ga": -0.74}, "cells": [{"contact_face": "(100)", "contact_strains_percent": [5.2, -0.8], "area_angstrom2": 113.5, "formula": "Ga29Hf30Ni48Se66Zn57", "electron_barrier_eV": 1.03, "hole_barrier_eV": 1.26, "interface_energy_J_per_m2": 0.68, "rough_electron_barriers_at_the_semiconductors_upper_and_lower_faces_from_the_field_in_its_middle_eV": [1.28, 0.79], "k_mesh": [4, 2, 1], "largest_force_eV_per_angstrom": 0.089, "relaxation_settled": true, "thickest_mixed_layer_angstrom": 1.3, "contact_atoms": 107, "contact_atoms_over_3.6_angstrom_from_the_semiconductors": 76, "structure_from_the_learned_potential": {"lattice_angstrom": [[-8.015, 5.667, 0.0], [-4.007, -11.334, 0.0], [-1.984, 7.753, 39.338]], "species": ["Ga", "Ga", "Ga", "Ga", "Ga", "Hf", "Hf", "Hf", "Hf", "Ga", "Hf", "Hf", "Ni", "Ni", "Ni", "Ni", "Ni", "Ni", "Ni", "Ni", "Ni", "Ni", "Ni", "Ni", "Hf", "Hf", "Ga", "Ga", "Ga", "Se", "Ga", "Ga", "Hf", "Hf", "Hf", "Hf", "Zn", "Se", "Se", "Se", "Se", "Se", "Se", "Se", "Se", "Se", "Se", "Zn", "Zn", "Zn", "Zn", "Zn", "Zn", "Zn", "Zn", "Zn", "Zn", "Se", "Se", "Se", "Se", "Se", "Se", "Se", "Se", "Se", "Se", "Zn", "Zn", "Zn", "Zn", "Zn", "Se", "Se", "Se", "Se", "Se", "Zn", "Zn", "Zn", "Zn", "Zn", "Se", "Se", "Se", "Se", "Se", "Zn", "Zn", "Zn", "Zn", "Zn", "Se", "Se", "Se", "Se", "Se", "Zn", "Zn", "Zn", "Zn", "Zn", "Se", "Se", "Se", "Se", "Se", "Zn", "Zn", "Zn", "Zn", "Zn", "Se", "Se", "Se", "Se", "Se", "Zn", "Zn", "Zn", "Zn", "Zn", "Se", "Se", "Se", "Se", "Se", "Zn", "Zn", "Zn", "Zn", "Zn", "Se", "Se", "Se", "Se", "Se", "Zn", "Zn", "Zn", "Zn", "Zn", "Zn", "Zn", "Zn", "Zn", "Zn", "Se", "Se", "Se", "Se", "Se", "Se", "Se", "Zn", "Se", "Se", "Se", "Hf", "Hf", "Hf", "Hf", "Hf", "Ga", "Ga", "Ga", "Hf", "Ga", "Ga", "Ga", "Ni", "Ni", "Ni", "Ni", "Ni", "Ni", "Ni", "Ni", "Ni", "Ni", "Ni", "Ni", "Hf", "Ga", "Ga", "Ga", "Hf", "Hf", "Ga", "Ga", "Hf", "Ga", "Hf", "Hf", "Ni", "Ni", "Ni", "Ni", "Ni", "Ni", "Ni", "Ni", "Ni", "Ni", "Ni", "Ni", "Ga", "Ga", "Ga", "Ga", "Ga", "Ga", "Hf", "Hf", "Hf", "Hf", "Hf", "Hf", "Ni", "Ni", "Ni", "Ni", "Ni", "Ni", "Ni", "Ni", "Ni", "Ni", "Ni", "Ni"], "cartesian_positions_angstrom": [[-5.981, 1.85, -16.87], [-3.68, -1.818, -16.834], [-8.076, 5.709, -16.863], [-7.837, -3.788, -16.72], [-6.074, -7.677, -16.691], [-3.1, 0.905, -16.711], [-8.988, -6.47, -16.764], [-8.899, 2.859, -16.594], [-4.765, -4.333, -16.566], [-9.976, -0.031, -16.635], [-10.859, -2.888, -16.561], [-6.557, -1.022, -16.601], [-4.266, -6.539, -15.514], [-8.636, -1.844, -15.458], [-5.106, -9.552, -15.252], [-6.809, -5.676, -15.212], [-4.027, 2.909, -15.261], [-1.872, -0.795, -15.169], [-8.043, 0.786, -15.216], [-6.507, 3.258, -15.028], [-5.377, 0.744, -14.734], [-2.589, -4.001, -14.622], [-6.54, -3.166, -14.614], [-9.032, -4.19, -14.619], [-4.221, -1.759, -14.118], [-7.569, 5.425, -14.102], [-8.774, -6.423, -13.999], [-8.684, 2.81, -13.865], [-3.079, 1.01, -13.866], [-11.074, -3.358, -13.804], [-4.859, -4.777, -13.792], [-6.994, -0.881, -13.797], [-10.192, -0.709, -13.8], [-5.993, -7.616, -13.638], [-5.576, 2.434, -12.828], [-7.618, -3.957, -12.533], [-2.619, -3.5, -12.21], [-4.209, -6.527, -11.97], [-7.718, 4.045, -11.848], [-8.409, -1.476, -11.82], [-7.875, -7.029, -11.755], [-4.143, -1.661, -11.612], [-1.924, 1.486, -10.224], [-9.992, -4.221, -10.192], [-5.937, 1.375, -10.22], [-6.187, -4.141, -10.08], [-2.023, -4.261, -9.959], [-8.012, 5.738, -9.917], [-3.837, 0.072, -9.913], [-7.989, 0.047, -9.912], [-4.136, -5.504, -9.767], [-8.105, -5.578, -9.629], [-5.963, -8.636, -8.108], [-10.017, -2.889, -8.091], [-6.018, 2.76, -8.085], [-6.049, -2.784, -7.986], [-2.007, -2.787, -7.974], [-7.984, 4.228, -8.012], [-4.026, -7.119, -7.995], [-4.016, -1.41, -7.979], [-8.045, -1.408, -7.986], [-7.994, -7.211, -7.928], [-6.011, -4.25, -6.011], [-6.011, 1.417, -6.011], [-2.004, -4.25, -6.011], [-6.011, -9.918, -6.011], [-10.018, -4.25, -6.011], [-4.007, 0.0, -6.011], [-8.014, -5.667, -6.011], [0.0, 0.0, -6.011], [-4.007, -5.667, -6.011], [-8.014, 0.0, -6.011], [-4.007, -1.417, -4.007], [-8.014, -7.084, -4.007], [-8.014, 4.25, -4.007], [-4.007, -7.084, -4.007], [-8.014, -1.417, -4.007], [-6.011, -8.501, -4.007], [-6.011, -2.834, -4.007], [-10.018, -2.834, -4.007], [-2.004, -2.834, -4.007], [-6.011, 2.834, -4.007], [-6.011, -9.918, -2.004], [-6.011, -4.25, -2.004], [-10.018, -4.25, -2.004], [-2.004, -4.25, -2.004], [-6.011, 1.417, -2.004], [-4.007, -5.667, -2.004], [-4.007, 0.0, -2.004], [-8.014, 0.0, -2.004], [-4.007, -11.334, -2.004], [-8.014, -5.667, -2.004], [-4.007, -7.084, 0.0], [-4.007, -1.417, 0.0], [-8.014, -1.417, 0.0], [-8.014, 4.25, 0.0], [-8.014, -7.084, 0.0], [-2.004, -2.834, 0.0], [-6.011, -8.501, 0.0], [-6.011, 2.834, 0.0], [-10.018, -2.834, 0.0], [-6.011, -2.834, 0.0], [-2.004, -4.25, 2.004], [-6.011, -9.918, 2.004], [-6.011, 1.417, 2.004], [-10.018, -4.25, 2.004], [-6.011, -4.25, 2.004], [-4.007, -11.334, 2.004], [-4.007, -5.667, 2.004], [-8.014, -5.667, 2.004], [-8.014, 0.0, 2.004], [-4.007, 0.0, 2.004], [-8.014, 4.25, 4.007], [-4.007, -7.084, 4.007], [-8.014, -7.084, 4.007], [-8.014, -1.417, 4.007], [-4.007, -1.417, 4.007], [-10.018, -2.834, 4.007], [-2.004, -2.834, 4.007], [-6.011, -2.834, 4.007], [-6.011, 2.834, 4.007], [-6.011, -8.501, 4.007], [-10.018, -4.25, 6.011], [-2.004, -4.25, 6.011], [-6.011, -4.25, 6.011], [-6.011, 1.417, 6.011], [-6.011, -9.918, 6.011], [-8.014, 0.0, 6.011], [-4.007, -11.334, 6.011], [-4.007, 0.0, 6.011], [-8.014, -5.667, 6.011], [-4.007, -5.667, 6.011], [-7.992, -7.12, 7.989], [-4.038, -7.056, 7.98], [-4.017, -1.472, 7.987], [-7.997, -1.435, 7.984], [-8.02, 4.218, 8.008], [-10.043, -2.76, 7.94], [-1.996, -2.892, 8.074], [-6.007, -8.578, 8.084], [-6.007, -2.88, 8.098], [-6.008, 2.778, 8.093], [-7.996, 0.215, 9.758], [-0.159, 0.123, 9.836], [-7.887, -5.638, 9.876], [-4.086, 0.121, 9.813], [-3.889, -5.51, 9.893], [-9.996, -4.353, 9.82], [-2.111, 1.464, 10.145], [-1.955, -4.124, 10.181], [-6.024, 1.518, 10.179], [-5.971, -4.207, 10.302], [-4.181, -7.36, 11.472], [-7.866, -1.508, 11.708], [-10.158, -2.971, 11.736], [-4.062, -1.457, 11.848], [-8.348, -6.982, 11.988], [-7.987, 4.97, 12.308], [-5.932, -3.071, 13.035], [-2.106, -1.772, 13.704], [-4.063, 2.425, 13.862], [-8.021, 0.259, 13.673], [-9.743, -5.482, 13.91], [-6.71, -6.283, 13.69], [-2.831, -4.484, 13.866], [-4.902, -0.478, 13.98], [-3.864, -7.15, 13.946], [-9.117, -2.66, 13.925], [-4.904, -10.344, 14.064], [-7.192, 3.072, 14.15], [-5.105, -4.862, 14.673], [-7.494, -4.185, 14.761], [-6.042, 1.225, 15.236], [-5.901, -8.401, 15.125], [-2.891, 0.212, 15.242], [-9.718, -0.681, 15.271], [-6.915, -1.612, 15.171], [-4.143, -2.587, 15.199], [-11.172, -3.728, 15.408], [-9.031, 2.07, 15.377], [-9.352, -7.488, 15.496], [-8.071, 4.853, 15.661], [-7.103, -6.365, 16.422], [-3.982, 2.051, 16.758], [-2.075, -1.741, 16.745], [-6.025, -3.537, 16.689], [-8.906, -2.766, 16.681], [-3.243, -4.657, 16.64], [-7.93, 0.176, 16.74], [-10.075, -5.521, 16.831], [-4.988, -0.74, 16.808], [-3.98, -7.436, 16.764], [-5.076, -10.16, 16.927], [-7.123, 2.939, 17.066], [-9.377, 1.839, 17.989], [-7.07, -1.581, 18.231], [-5.275, -5.568, 18.071], [-10.868, -3.57, 18.226], [-8.819, -7.371, 18.184], [-2.999, 0.01, 18.339], [-8.007, -4.658, 18.229], [-6.156, -8.097, 18.087], [-8.088, 4.959, 18.379], [-5.918, 1.071, 18.41], [-3.931, -2.653, 18.212], [-9.914, -0.824, 18.167], [-6.796, 3.018, 19.859], [-4.962, -0.749, 19.792], [-3.093, -4.625, 19.616], [-8.902, -2.618, 19.669], [-6.935, -6.431, 19.707], [-4.982, -10.146, 19.766], [-4.061, -7.355, 19.574], [-9.98, -5.536, 19.706], [-3.893, 2.019, 19.732], [-1.934, -1.94, 19.735], [-8.067, 0.329, 19.706], [-5.993, -3.568, 19.566], [-10.076, -0.739, 21.087], [-7.88, -4.539, 21.047], [-5.992, -8.379, 21.273], [-8.095, 4.855, 20.958], [-6.031, 1.096, 21.268], [-4.115, -2.677, 21.041], [-8.701, -7.338, 21.132], [-2.738, 0.175, 21.228], [-8.556, 2.185, 21.494], [-6.931, -1.623, 21.145], [-4.965, -5.429, 21.179], [-10.908, -3.482, 20.958]]}, "structure_relaxed_in_r2scan": {"lattice_angstrom": [[-8.015, 5.667, 0.0], [-4.007, -11.334, 0.0], [-1.995, 7.756, 39.329]], "species": ["Ga", "Ga", "Ga", "Ga", "Ga", "Hf", "Hf", "Hf", "Hf", "Ga", "Hf", "Hf", "Ni", "Ni", "Ni", "Ni", "Ni", "Ni", "Ni", "Ni", "Ni", "Ni", "Ni", "Ni", "Hf", "Hf", "Ga", "Ga", "Ga", "Se", "Ga", "Ga", "Hf", "Hf", "Hf", "Hf", "Zn", "Se", "Se", "Se", "Se", "Se", "Se", "Se", "Se", "Se", "Se", "Zn", "Zn", "Zn", "Zn", "Zn", "Zn", "Zn", "Zn", "Zn", "Zn", "Se", "Se", "Se", "Se", "Se", "Se", "Se", "Se", "Se", "Se", "Zn", "Zn", "Zn", "Zn", "Zn", "Se", "Se", "Se", "Se", "Se", "Zn", "Zn", "Zn", "Zn", "Zn", "Se", "Se", "Se", "Se", "Se", "Zn", "Zn", "Zn", "Zn", "Zn", "Se", "Se", "Se", "Se", "Se", "Zn", "Zn", "Zn", "Zn", "Zn", "Se", "Se", "Se", "Se", "Se", "Zn", "Zn", "Zn", "Zn", "Zn", "Se", "Se", "Se", "Se", "Se", "Zn", "Zn", "Zn", "Zn", "Zn", "Se", "Se", "Se", "Se", "Se", "Zn", "Zn", "Zn", "Zn", "Zn", "Se", "Se", "Se", "Se", "Se", "Zn", "Zn", "Zn", "Zn", "Zn", "Zn", "Zn", "Zn", "Zn", "Zn", "Se", "Se", "Se", "Se", "Se", "Se", "Se", "Zn", "Se", "Se", "Se", "Hf", "Hf", "Hf", "Hf", "Hf", "Ga", "Ga", "Ga", "Hf", "Ga", "Ga", "Ga", "Ni", "Ni", "Ni", "Ni", "Ni", "Ni", "Ni", "Ni", "Ni", "Ni", "Ni", "Ni", "Hf", "Ga", "Ga", "Ga", "Hf", "Hf", "Ga", "Ga", "Hf", "Ga", "Hf", "Hf", "Ni", "Ni", "Ni", "Ni", "Ni", "Ni", "Ni", "Ni", "Ni", "Ni", "Ni", "Ni", "Ga", "Ga", "Ga", "Ga", "Ga", "Ga", "Hf", "Hf", "Hf", "Hf", "Hf", "Hf", "Ni", "Ni", "Ni", "Ni", "Ni", "Ni", "Ni", "Ni", "Ni", "Ni", "Ni", "Ni"], "cartesian_positions_angstrom": [[-5.934, 1.838, -16.826], [-3.725, -1.813, -16.826], [-8.018, 5.679, -16.811], [-7.798, -3.782, -16.744], [-6.069, -7.645, -16.696], [-3.043, 0.933, -16.733], [-8.922, -6.478, -16.772], [-8.868, 2.854, -16.629], [-4.755, -4.381, -16.551], [-9.99, -0.006, -16.616], [-10.84, -2.888, -16.613], [-6.567, -1.024, -16.595], [-4.248, -6.565, -15.461], [-8.644, -1.869, -15.448], [-5.084, -9.542, -15.271], [-6.807, -5.668, -15.24], [-4.035, 2.914, -15.257], [-1.877, -0.817, -15.181], [-8.043, 0.822, -15.202], [-6.549, 3.326, -15.05], [-5.377, 0.727, -14.698], [-2.616, -3.961, -14.629], [-6.542, -3.157, -14.62], [-9.005, -4.192, -14.627], [-4.224, -1.749, -14.094], [-7.594, 5.466, -14.03], [-8.803, -6.428, -14.016], [-8.73, 2.849, -13.906], [-3.087, 0.995, -13.883], [-11.041, -3.3, -13.898], [-4.893, -4.77, -13.788], [-7.006, -0.886, -13.814], [-10.178, -0.637, -13.812], [-6.033, -7.631, -13.658], [-5.623, 2.441, -12.853], [-7.613, -4.013, -12.558], [-2.612, -3.474, -12.199], [-4.241, -6.494, -12.004], [-7.766, 4.002, -11.833], [-8.385, -1.497, -11.849], [-7.899, -7.017, -11.778], [-4.144, -1.671, -11.584], [-1.92, 1.49, -10.213], [-10.007, -4.218, -10.178], [-5.938, 1.377, -10.223], [-6.185, -4.158, -10.044], [-2.021, -4.28, -9.963], [-8.013, 5.746, -9.902], [-3.835, 0.078, -9.915], [-7.978, 0.029, -9.931], [-4.148, -5.512, -9.77], [-8.116, -5.569, -9.61], [-5.966, -8.629, -8.112], [-10.021, -2.892, -8.101], [-6.029, 2.749, -8.102], [-6.047, -2.784, -7.994], [-2.012, -2.797, -7.992], [-7.99, 4.223, -8.004], [-4.024, -7.123, -7.986], [-4.015, -1.41, -7.972], [-8.045, -1.409, -7.983], [-8.007, -7.218, -7.92], [-6.011, -4.25, -6.011], [-6.011, 1.417, -6.011], [-2.004, -4.25, -6.011], [-6.011, -9.918, -6.011], [-10.018, -4.25, -6.011], [-4.007, 0.0, -6.011], [-8.014, -5.667, -6.011], [0.0, 0.0, -6.011], [-4.007, -5.667, -6.011], [-8.014, 0.0, -6.011], [-4.007, -1.417, -4.007], [-8.014, -7.084, -4.007], [-8.014, 4.25, -4.007], [-4.007, -7.084, -4.007], [-8.014, -1.417, -4.007], [-6.011, -8.501, -4.007], [-6.011, -2.834, -4.007], [-10.018, -2.834, -4.007], [-2.004, -2.834, -4.007], [-6.011, 2.834, -4.007], [-6.011, -9.918, -2.004], [-6.011, -4.25, -2.004], [-10.018, -4.25, -2.004], [-2.004, -4.25, -2.004], [-6.011, 1.417, -2.004], [-4.007, -5.667, -2.004], [-4.007, 0.0, -2.004], [-8.014, 0.0, -2.004], [-4.007, -11.334, -2.004], [-8.014, -5.667, -2.004], [-4.007, -7.084, 0.0], [-4.007, -1.417, 0.0], [-8.014, -1.417, 0.0], [-8.014, 4.25, 0.0], [-8.014, -7.084, 0.0], [-2.004, -2.834, 0.0], [-6.011, -8.501, 0.0], [-6.011, 2.834, 0.0], [-10.018, -2.834, 0.0], [-6.011, -2.834, 0.0], [-2.004, -4.25, 2.004], [-6.011, -9.918, 2.004], [-6.011, 1.417, 2.004], [-10.018, -4.25, 2.004], [-6.011, -4.25, 2.004], [-4.007, -11.334, 2.004], [-4.007, -5.667, 2.004], [-8.014, -5.667, 2.004], [-8.014, 0.0, 2.004], [-4.007, 0.0, 2.004], [-8.014, 4.25, 4.007], [-4.007, -7.084, 4.007], [-8.014, -7.084, 4.007], [-8.014, -1.417, 4.007], [-4.007, -1.417, 4.007], [-10.018, -2.834, 4.007], [-2.004, -2.834, 4.007], [-6.011, -2.834, 4.007], [-6.011, 2.834, 4.007], [-6.011, -8.501, 4.007], [-10.018, -4.25, 6.011], [-2.004, -4.25, 6.011], [-6.011, -4.25, 6.011], [-6.011, 1.417, 6.011], [-6.011, -9.918, 6.011], [-8.014, 0.0, 6.011], [-4.007, -11.334, 6.011], [-4.007, 0.0, 6.011], [-8.014, -5.667, 6.011], [-4.007, -5.667, 6.011], [-7.988, -7.118, 7.982], [-4.036, -7.058, 7.973], [-4.023, -1.476, 7.974], [-8.001, -1.436, 7.977], [-8.021, 4.21, 7.994], [-10.044, -2.76, 7.951], [-2.004, -2.896, 8.085], [-6.003, -8.572, 8.086], [-6.016, -2.885, 8.106], [-6.0, 2.782, 8.097], [-7.994, 0.203, 9.775], [-0.158, 0.125, 9.81], [-7.884, -5.64, 9.884], [-4.093, 0.127, 9.793], [-3.892, -5.51, 9.902], [-9.999, -4.352, 9.825], [-2.115, 1.453, 10.125], [-1.952, -4.132, 10.176], [-6.022, 1.522, 10.164], [-5.974, -4.197, 10.276], [-4.202, -7.369, 11.47], [-7.878, -1.482, 11.736], [-10.175, -2.994, 11.764], [-4.057, -1.471, 11.854], [-8.321, -6.983, 12.002], [-7.998, 4.958, 12.313], [-5.955, -3.069, 13.027], [-2.131, -1.736, 13.732], [-4.036, 2.4, 13.863], [-8.01, 0.199, 13.741], [-9.756, -5.507, 13.899], [-6.717, -6.298, 13.736], [-2.872, -4.491, 13.877], [-4.887, -0.463, 13.973], [-3.912, -7.2, 13.945], [-9.161, -2.719, 13.953], [-4.886, -10.325, 14.084], [-7.224, 3.092, 14.117], [-5.121, -4.864, 14.692], [-7.517, -4.204, 14.8], [-6.052, 1.258, 15.145], [-5.908, -8.402, 15.163], [-2.875, 0.238, 15.272], [-9.815, -0.729, 15.284], [-6.879, -1.672, 15.159], [-4.211, -2.593, 15.183], [-11.151, -3.713, 15.465], [-9.06, 2.061, 15.335], [-9.358, -7.478, 15.473], [-8.052, 4.862, 15.651], [-7.089, -6.376, 16.467], [-3.99, 2.059, 16.75], [-2.08, -1.724, 16.744], [-6.016, -3.55, 16.725], [-8.907, -2.746, 16.706], [-3.25, -4.619, 16.637], [-7.945, 0.155, 16.743], [-10.061, -5.52, 16.827], [-5.026, -0.704, 16.767], [-3.993, -7.416, 16.774], [-5.069, -10.175, 16.925], [-7.133, 2.914, 17.02], [-9.364, 1.864, 18.004], [-7.028, -1.632, 18.215], [-5.228, -5.568, 18.1], [-10.925, -3.56, 18.225], [-8.884, -7.426, 18.17], [-3.05, 0.069, 18.267], [-7.93, -4.608, 18.223], [-6.132, -8.127, 18.112], [-7.993, 4.963, 18.379], [-5.876, 1.122, 18.436], [-3.966, -2.635, 18.213], [-9.963, -0.794, 18.17], [-6.793, 3.039, 19.841], [-4.96, -0.743, 19.765], [-3.081, -4.602, 19.606], [-8.91, -2.617, 19.654], [-6.944, -6.438, 19.708], [-4.96, -10.162, 19.767], [-4.07, -7.361, 19.622], [-9.921, -5.498, 19.665], [-3.886, 2.036, 19.77], [-1.919, -1.868, 19.702], [-8.04, 0.307, 19.698], [-5.984, -3.588, 19.627], [-10.066, -0.749, 21.058], [-7.889, -4.536, 21.112], [-5.965, -8.419, 21.292], [-8.022, 4.865, 20.985], [-6.032, 1.127, 21.278], [-4.06, -2.66, 21.045], [-8.746, -7.308, 21.152], [-2.733, 0.188, 21.244], [-8.573, 2.207, 21.418], [-6.909, -1.628, 21.197], [-4.874, -5.429, 21.229], [-10.9, -3.499, 20.995]]}}, {"contact_face": "(100)", "contact_strains_percent": [-0.2, -5.9], "area_angstrom2": 68.1, "formula": "Ga20Hf20Ni32Se43Zn39", "electron_barrier_eV": 0.97, "hole_barrier_eV": 1.32, "interface_energy_J_per_m2": 0.77, "rough_electron_barriers_at_the_semiconductors_upper_and_lower_faces_from_the_field_in_its_middle_eV": [1.06, 0.88], "k_mesh": [6, 2, 1], "largest_force_eV_per_angstrom": 0.118, "relaxation_settled": true, "thickest_mixed_layer_angstrom": 0.0, "contact_atoms": 72, "contact_atoms_over_3.6_angstrom_from_the_semiconductors": 56, "structure_from_the_learned_potential": {"lattice_angstrom": [[0.0, 5.667, 0.0], [-12.022, 0.0, 0.0], [-0.88, -2.153, 43.086]], "species": ["Hf", "Hf", "Hf", "Hf", "Ga", "Ga", "Ga", "Ga", "Ni", "Ni", "Ni", "Ni", "Ni", "Ni", "Ni", "Ni", "Ga", "Ga", "Ga", "Ga", "Hf", "Hf", "Hf", "Hf", "Se", "Se", "Zn", "Se", "Zn", "Se", "Se", "Zn", "Se", "Zn", "Se", "Zn", "Se", "Se", "Se", "Zn", "Zn", "Zn", "Zn", "Zn", "Zn", "Se", "Se", "Se", "Se", "Se", "Se", "Zn", "Zn", "Zn", "Se", "Se", "Se", "Zn", "Zn", "Zn", "Se", "Se", "Se", "Zn", "Zn", "Zn", "Se", "Se", "Se", "Zn", "Zn", "Zn", "Se", "Se", "Se", "Zn", "Zn", "Zn", "Se", "Se", "Se", "Zn", "Zn", "Zn", "Se", "Se", "Se", "Zn", "Zn", "Zn", "Se", "Se", "Se", "Zn", "Zn", "Zn", "Zn", "Zn", "Zn", "Se", "Se", "Se", "Se", "Se", "Se", "Zn", "Hf", "Hf", "Hf", "Ga", "Ga", "Hf", "Ga", "Ga", "Ni", "Ni", "Ni", "Ni", "Ni", "Ni", "Ni", "Ni", "Hf", "Hf", "Ga", "Hf", "Ga", "Ga", "Hf", "Ga", "Ni", "Ni", "Ni", "Ni", "Ni", "Ni", "Ni", "Ni", "Ga", "Ga", "Ga", "Ga", "Hf", "Hf", "Hf", "Hf", "Ni", "Ni", "Ni", "Ni", "Ni", "Ni", "Ni", "Ni"], "cartesian_positions_angstrom": [[-2.563, 0.483, -19.703], [-5.495, 3.178, -19.712], [-11.489, 3.261, -19.659], [-8.601, 0.405, -19.639], [-11.515, 0.429, -19.63], [-8.582, 3.238, -19.584], [-2.497, 3.276, -19.632], [-5.558, 0.385, -19.637], [-4.037, 4.665, -18.252], [-7.023, 4.574, -18.108], [-1.015, 4.749, -18.1], [-0.924, 1.824, -18.068], [-7.128, 1.836, -18.07], [-10.07, 4.702, -17.974], [-10.054, 1.817, -17.897], [-4.036, 1.826, -17.908], [-2.557, 0.365, -16.781], [-5.503, 3.288, -16.779], [-11.54, 3.399, -16.735], [-8.516, 0.24, -16.714], [-5.66, 0.455, -16.386], [-2.407, 3.194, -16.387], [-11.621, 0.56, -16.151], [-8.478, 3.1, -16.155], [-3.999, 4.701, -14.93], [-6.428, 2.049, -14.374], [-0.09, 3.766, -14.373], [-1.68, 1.666, -14.303], [-8.086, 5.604, -14.242], [-9.962, 1.707, -14.171], [-8.032, 4.372, -12.096], [-5.978, 2.969, -12.008], [-0.03, 4.225, -11.992], [-10.01, 2.899, -11.964], [-3.978, 4.273, -11.961], [-2.065, 2.837, -11.887], [-6.013, 1.429, -10.086], [-9.995, 1.437, -10.029], [-2.026, 1.359, -9.988], [-7.998, 5.696, -10.018], [-12.005, 5.734, -9.98], [-4.037, 5.604, -9.967], [-6.021, 2.807, -8.034], [-2.002, 2.83, -8.01], [-10.008, 2.843, -8.002], [-8.008, 4.256, -8.036], [-12.016, 4.25, -8.032], [-4.02, 4.222, -7.968], [-2.004, 1.417, -6.011], [-10.018, 1.417, -6.011], [-6.011, 1.417, -6.011], [0.0, 0.0, -6.011], [-8.014, 0.0, -6.011], [-4.007, 0.0, -6.011], [0.0, 4.25, -4.007], [-8.014, 4.25, -4.007], [-4.007, 4.25, -4.007], [-10.018, 2.834, -4.007], [-6.011, 2.834, -4.007], [-2.004, 2.834, -4.007], [-10.018, 1.417, -2.004], [-6.011, 1.417, -2.004], [-2.004, 1.417, -2.004], [-8.014, 0.0, -2.004], [-4.007, 0.0, -2.004], [0.0, 0.0, -2.004], [-8.014, 4.25, 0.0], [-4.007, 4.25, 0.0], [0.0, 4.25, 0.0], [-6.011, 2.834, 0.0], [-2.004, 2.834, 0.0], [-10.018, 2.834, 0.0], [-6.011, 1.417, 2.004], [-2.004, 1.417, 2.004], [-10.018, 1.417, 2.004], [-4.007, 0.0, 2.004], [0.0, 0.0, 2.004], [-8.014, 0.0, 2.004], [-4.007, 4.25, 4.007], [0.0, 4.25, 4.007], [-8.014, 4.25, 4.007], [-2.004, 2.834, 4.007], [-10.018, 2.834, 4.007], [-6.011, 2.834, 4.007], [-2.004, 1.417, 6.011], [-10.018, 1.417, 6.011], [-6.011, 1.417, 6.011], [0.0, 0.0, 6.011], [-8.014, 0.0, 6.011], [-4.007, 0.0, 6.011], [-11.983, 4.23, 7.977], [-8.016, 4.215, 7.99], [-4.03, 4.228, 8.003], [-1.99, 2.885, 7.979], [-6.021, 2.771, 8.057], [-10.0, 2.773, 8.111], [-7.998, 5.853, 9.746], [-4.153, 5.81, 9.813], [-11.955, 5.746, 9.867], [-2.03, 1.376, 9.922], [-6.053, 1.544, 10.148], [-9.993, 1.455, 10.27], [-12.031, 4.143, 11.704], [-8.079, 4.385, 11.931], [-4.166, 4.654, 12.144], [-1.553, 2.318, 12.088], [-8.861, 0.969, 13.402], [-6.226, 4.059, 13.837], [-3.432, 0.973, 13.922], [-9.204, 3.862, 14.053], [-0.515, 1.091, 14.132], [-0.224, 3.913, 14.196], [-6.24, 1.169, 14.252], [-3.271, 3.816, 14.36], [-10.485, 2.218, 15.067], [-10.478, 5.55, 15.097], [-7.849, 2.465, 15.505], [-7.869, 5.401, 15.541], [-1.995, 5.394, 15.64], [-4.848, 2.534, 15.643], [-4.824, 5.342, 15.715], [-1.973, 2.42, 15.784], [-0.143, 1.083, 16.946], [-9.536, 3.918, 16.957], [-6.417, 3.928, 17.107], [-6.401, 1.1, 17.253], [-9.336, 1.094, 17.133], [-0.396, 3.928, 17.159], [-3.386, 3.928, 17.335], [-3.429, 1.09, 17.252], [-4.953, 5.33, 18.824], [-1.695, 2.39, 18.588], [-10.893, 5.318, 18.735], [-7.998, 2.608, 18.603], [-8.006, 5.242, 18.596], [-4.968, 2.541, 18.824], [-1.704, 5.458, 18.595], [-10.897, 2.525, 18.732], [-6.45, 1.099, 20.305], [-3.366, 3.933, 20.306], [-0.347, 1.096, 20.304], [-9.43, 3.92, 20.297], [-9.356, 1.089, 20.257], [-6.51, 3.926, 20.328], [-3.308, 1.113, 20.255], [-0.434, 3.926, 20.283], [-4.886, 2.5, 21.819], [-1.874, 5.375, 21.917], [-10.893, 2.499, 21.812], [-7.986, 5.329, 21.946], [-7.97, 2.474, 21.97], [-4.879, 5.369, 21.729], [-1.895, 2.538, 21.948], [-10.901, 5.354, 21.81]]}, "structure_relaxed_in_r2scan": {"lattice_angstrom": [[0.0, 5.667, 0.0], [-12.022, 0.0, 0.0], [-0.879, -2.136, 43.168]], "species": ["Hf", "Hf", "Hf", "Hf", "Ga", "Ga", "Ga", "Ga", "Ni", "Ni", "Ni", "Ni", "Ni", "Ni", "Ni", "Ni", "Ga", "Ga", "Ga", "Ga", "Hf", "Hf", "Hf", "Hf", "Se", "Se", "Zn", "Se", "Zn", "Se", "Se", "Zn", "Se", "Zn", "Se", "Zn", "Se", "Se", "Se", "Zn", "Zn", "Zn", "Zn", "Zn", "Zn", "Se", "Se", "Se", "Se", "Se", "Se", "Zn", "Zn", "Zn", "Se", "Se", "Se", "Zn", "Zn", "Zn", "Se", "Se", "Se", "Zn", "Zn", "Zn", "Se", "Se", "Se", "Zn", "Zn", "Zn", "Se", "Se", "Se", "Zn", "Zn", "Zn", "Se", "Se", "Se", "Zn", "Zn", "Zn", "Se", "Se", "Se", "Zn", "Zn", "Zn", "Se", "Se", "Se", "Zn", "Zn", "Zn", "Zn", "Zn", "Zn", "Se", "Se", "Se", "Se", "Se", "Se", "Zn", "Hf", "Hf", "Hf", "Ga", "Ga", "Hf", "Ga", "Ga", "Ni", "Ni", "Ni", "Ni", "Ni", "Ni", "Ni", "Ni", "Hf", "Hf", "Ga", "Hf", "Ga", "Ga", "Hf", "Ga", "Ni", "Ni", "Ni", "Ni", "Ni", "Ni", "Ni", "Ni", "Ga", "Ga", "Ga", "Ga", "Hf", "Hf", "Hf", "Hf", "Ni", "Ni", "Ni", "Ni", "Ni", "Ni", "Ni", "Ni"], "cartesian_positions_angstrom": [[-2.558, 0.464, -19.707], [-5.486, 3.177, -19.721], [-11.501, 3.247, -19.648], [-8.594, 0.399, -19.624], [-11.52, 0.416, -19.668], [-8.586, 3.238, -19.577], [-2.5, 3.264, -19.615], [-5.552, 0.381, -19.641], [-4.051, 4.664, -18.223], [-7.013, 4.532, -18.097], [-0.978, 4.781, -18.083], [-0.914, 1.776, -18.068], [-7.14, 1.863, -18.077], [-10.12, 4.742, -17.979], [-10.059, 1.788, -17.903], [-4.028, 1.822, -17.927], [-2.564, 0.345, -16.776], [-5.489, 3.281, -16.758], [-11.527, 3.387, -16.714], [-8.518, 0.21, -16.696], [-5.679, 0.478, -16.398], [-2.378, 3.154, -16.389], [-11.609, 0.528, -16.17], [-8.488, 3.094, -16.199], [-3.982, 4.705, -14.993], [-6.418, 2.025, -14.341], [-0.106, 3.736, -14.355], [-1.704, 1.689, -14.25], [-8.078, 5.642, -14.227], [-9.965, 1.72, -14.178], [-8.032, 4.374, -12.095], [-5.984, 2.975, -12.002], [-0.021, 4.244, -11.985], [-10.008, 2.895, -11.976], [-3.981, 4.273, -11.95], [-2.059, 2.849, -11.89], [-6.014, 1.434, -10.07], [-9.997, 1.443, -10.019], [-2.027, 1.369, -9.976], [-8.002, 5.697, -10.031], [-12.007, 5.738, -9.988], [-4.04, 5.616, -9.974], [-6.021, 2.813, -8.034], [-2.005, 2.838, -8.012], [-10.009, 2.85, -8.004], [-8.008, 4.262, -8.034], [-12.017, 4.256, -8.028], [-4.02, 4.228, -7.968], [-2.004, 1.417, -6.011], [-10.018, 1.417, -6.011], [-6.011, 1.417, -6.011], [0.0, 0.0, -6.011], [-8.014, 0.0, -6.011], [-4.007, 0.0, -6.011], [0.0, 4.25, -4.007], [-8.014, 4.25, -4.007], [-4.007, 4.25, -4.007], [-10.018, 2.834, -4.007], [-6.011, 2.834, -4.007], [-2.004, 2.834, -4.007], [-10.018, 1.417, -2.004], [-6.011, 1.417, -2.004], [-2.004, 1.417, -2.004], [-8.014, 0.0, -2.004], [-4.007, 0.0, -2.004], [0.0, 0.0, -2.004], [-8.014, 4.25, 0.0], [-4.007, 4.25, 0.0], [0.0, 4.25, 0.0], [-6.011, 2.834, 0.0], [-2.004, 2.834, 0.0], [-10.018, 2.834, 0.0], [-6.011, 1.417, 2.004], [-2.004, 1.417, 2.004], [-10.018, 1.417, 2.004], [-4.007, 0.0, 2.004], [0.0, 0.0, 2.004], [-8.014, 0.0, 2.004], [-4.007, 4.25, 4.007], [0.0, 4.25, 4.007], [-8.014, 4.25, 4.007], [-2.004, 2.834, 4.007], [-10.018, 2.834, 4.007], [-6.011, 2.834, 4.007], [-2.004, 1.417, 6.011], [-10.018, 1.417, 6.011], [-6.011, 1.417, 6.011], [0.0, 0.0, 6.011], [-8.014, 0.0, 6.011], [-4.007, 0.0, 6.011], [-11.974, 4.222, 7.962], [-8.013, 4.219, 7.981], [-4.027, 4.229, 7.99], [-1.988, 2.89, 7.987], [-6.018, 2.777, 8.058], [-9.992, 2.769, 8.124], [-7.987, 5.854, 9.756], [-4.155, 5.806, 9.812], [-11.943, 5.74, 9.854], [-2.026, 1.364, 9.898], [-6.043, 1.554, 10.13], [-9.987, 1.459, 10.262], [-12.068, 4.142, 11.697], [-8.069, 4.386, 11.906], [-4.164, 4.675, 12.137], [-1.493, 2.251, 12.063], [-8.911, 0.952, 13.351], [-6.231, 4.092, 13.828], [-3.432, 0.989, 13.897], [-9.247, 3.853, 14.01], [-0.513, 1.053, 14.132], [-0.242, 3.873, 14.185], [-6.26, 1.194, 14.215], [-3.255, 3.808, 14.322], [-10.491, 2.201, 15.066], [-10.516, 5.535, 15.087], [-7.897, 2.447, 15.489], [-7.928, 5.433, 15.509], [-2.02, 5.391, 15.65], [-4.851, 2.552, 15.63], [-4.807, 5.343, 15.723], [-1.988, 2.401, 15.765], [-0.14, 1.083, 16.937], [-9.535, 3.922, 16.941], [-6.439, 3.932, 17.088], [-6.415, 1.102, 17.224], [-9.351, 1.096, 17.136], [-0.385, 3.925, 17.112], [-3.392, 3.919, 17.332], [-3.415, 1.088, 17.274], [-4.971, 5.338, 18.81], [-1.656, 2.388, 18.589], [-10.873, 5.318, 18.738], [-8.006, 2.633, 18.598], [-8.021, 5.222, 18.586], [-4.999, 2.538, 18.86], [-1.662, 5.447, 18.595], [-10.88, 2.518, 18.726], [-6.455, 1.098, 20.345], [-3.356, 3.937, 20.318], [-0.34, 1.094, 20.332], [-9.435, 3.926, 20.335], [-9.359, 1.091, 20.282], [-6.528, 3.934, 20.37], [-3.288, 1.109, 20.257], [-0.41, 3.923, 20.324], [-4.858, 2.499, 21.855], [-1.88, 5.382, 21.963], [-10.876, 2.483, 21.9], [-7.987, 5.332, 22.01], [-7.982, 2.482, 22.014], [-4.857, 5.378, 21.791], [-1.901, 2.532, 21.976], [-10.896, 5.373, 21.882]]}}, {"contact_face": "(110)", "contact_strains_percent": [-5.9, -5.9], "area_angstrom2": 45.4, "formula": "Ga12Hf14Ni24Se26Zn22", "electron_barrier_eV": 0.66, "hole_barrier_eV": 1.63, "interface_energy_J_per_m2": -0.03, "rough_electron_barriers_at_the_semiconductors_upper_and_lower_faces_from_the_field_in_its_middle_eV": [1.23, 0.1], "k_mesh": [4, 4, 1], "largest_force_eV_per_angstrom": 0.04, "relaxation_settled": true, "thickest_mixed_layer_angstrom": 0.0, "contact_atoms": 50, "contact_atoms_over_3.6_angstrom_from_the_semiconductors": 35, "structure_from_the_learned_potential": {"lattice_angstrom": [[4.007, 5.667, 0.0], [-4.007, 5.667, 0.0], [-0.93, -2.616, 39.448]], "species": ["Ga", "Ga", "Hf", "Hf", "Ni", "Ni", "Ni", "Ni", "Ni", "Ni", "Ni", "Ni", "Ga", "Ga", "Hf", "Hf", "Hf", "Hf", "Se", "Se", "Se", "Se", "Zn", "Zn", "Zn", "Zn", "Se", "Se", "Se", "Se", "Zn", "Zn", "Se", "Se", "Zn", "Zn", "Se", "Se", "Zn", "Zn", "Se", "Se", "Zn", "Zn", "Se", "Se", "Zn", "Zn", "Se", "Se", "Zn", "Zn", "Se", "Se", "Zn", "Zn", "Se", "Se", "Zn", "Zn", "Zn", "Zn", "Se", "Se", "Se", "Se", "Ni", "Ni", "Hf", "Ga", "Hf", "Ga", "Ni", "Ni", "Ni", "Hf", "Hf", "Ni", "Ga", "Ga", "Ni", "Ni", "Ni", "Ni", "Hf", "Hf", "Ga", "Ga", "Ni", "Ni", "Ni", "Ni", "Hf", "Hf", "Ga", "Ga", "Ni", "Ni"], "cartesian_positions_angstrom": [[-0.048, 4.435, -16.953], [0.004, 10.114, -16.989], [0.288, 7.289, -16.95], [-0.327, 1.604, -16.998], [-2.009, 5.978, -16.69], [-2.022, 8.596, -16.624], [1.987, 5.379, -16.169], [-2.028, 3.506, -16.138], [-0.04, 5.821, -14.824], [0.044, 11.483, -14.855], [-0.04, 8.702, -14.796], [0.027, 3.018, -14.82], [-2.004, 7.26, -14.519], [2.006, 7.259, -14.431], [2.0, 4.402, -13.748], [-1.996, 4.468, -13.732], [0.075, 1.51, -12.524], [-0.08, 7.189, -12.515], [0.0, 4.282, -11.843], [-0.003, 9.961, -11.849], [2.003, 7.156, -10.224], [-1.999, 7.131, -10.22], [0.028, 5.635, -9.827], [-0.015, 11.307, -9.827], [2.004, 8.444, -8.054], [-2.003, 8.45, -8.048], [-0.002, 9.86, -7.952], [0.003, 4.192, -7.951], [-2.004, 7.084, -6.011], [2.004, 7.084, -6.011], [0.0, 0.0, -6.011], [0.0, 5.667, -6.011], [0.0, 9.918, -4.007], [0.0, 4.25, -4.007], [-2.004, 8.501, -4.007], [-2.004, 2.834, -4.007], [-2.004, 7.084, -2.004], [2.004, 7.084, -2.004], [0.0, 0.0, -2.004], [0.0, 5.667, -2.004], [0.0, 9.918, 0.0], [0.0, 4.25, 0.0], [-2.004, 8.501, 0.0], [-2.004, 2.834, 0.0], [-2.004, 7.084, 2.004], [2.004, 7.084, 2.004], [0.0, 0.0, 2.004], [0.0, 5.667, 2.004], [0.0, 9.918, 4.007], [0.0, 4.25, 4.007], [2.004, 2.834, 4.007], [-2.004, 2.834, 4.007], [-2.004, 7.084, 6.011], [2.004, 7.084, 6.011], [0.0, 0.0, 6.011], [0.0, 5.667, 6.011], [0.004, 4.21, 7.965], [0.006, 9.886, 7.978], [-1.996, 8.467, 8.058], [2.008, 8.46, 8.061], [0.074, 11.465, 9.8], [0.07, 5.778, 9.791], [-1.94, 7.13, 10.122], [2.052, 7.125, 10.125], [1.016, 9.968, 11.758], [0.894, 4.29, 11.745], [1.198, 2.1, 12.439], [1.167, 7.785, 12.507], [-0.987, 9.549, 13.38], [3.145, 6.916, 13.431], [-0.964, 3.956, 13.581], [-0.897, 6.9, 13.602], [-2.916, 5.653, 13.714], [1.104, 5.623, 13.689], [3.071, 5.432, 15.324], [0.939, 1.572, 15.758], [1.227, 7.29, 15.591], [-0.908, 5.835, 15.739], [1.054, 4.422, 15.858], [1.089, 10.08, 15.82], [-0.934, 8.588, 15.877], [-0.925, 3.191, 16.066], [1.05, 3.191, 18.029], [1.023, 8.624, 17.974], [-0.85, 10.328, 17.899], [-1.087, 4.642, 18.097], [-0.956, 1.788, 18.129], [-0.987, 7.424, 18.029], [1.026, 6.023, 17.972], [-2.975, 6.244, 18.473], [3.078, 5.97, 20.147], [-1.018, 6.047, 20.224], [-2.982, 7.588, 20.567], [1.05, 7.427, 20.422], [1.045, 4.655, 20.052], [-2.981, 4.667, 20.541], [-1.025, 3.33, 20.285], [-0.91, 8.971, 20.071]]}, "structure_relaxed_in_r2scan": {"lattice_angstrom": [[4.007, 5.667, 0.0], [-4.007, 5.667, 0.0], [-0.951, -2.558, 39.535]], "species": ["Ga", "Ga", "Hf", "Hf", "Ni", "Ni", "Ni", "Ni", "Ni", "Ni", "Ni", "Ni", "Ga", "Ga", "Hf", "Hf", "Hf", "Hf", "Se", "Se", "Se", "Se", "Zn", "Zn", "Zn", "Zn", "Se", "Se", "Se", "Se", "Zn", "Zn", "Se", "Se", "Zn", "Zn", "Se", "Se", "Zn", "Zn", "Se", "Se", "Zn", "Zn", "Se", "Se", "Zn", "Zn", "Se", "Se", "Zn", "Zn", "Se", "Se", "Zn", "Zn", "Se", "Se", "Zn", "Zn", "Zn", "Zn", "Se", "Se", "Se", "Se", "Ni", "Ni", "Hf", "Ga", "Hf", "Ga", "Ni", "Ni", "Ni", "Hf", "Hf", "Ni", "Ga", "Ga", "Ni", "Ni", "Ni", "Ni", "Hf", "Hf", "Ga", "Ga", "Ni", "Ni", "Ni", "Ni", "Hf", "Hf", "Ga", "Ga", "Ni", "Ni"], "cartesian_positions_angstrom": [[-0.06, 4.4, -16.976], [0.025, 10.09, -17.017], [0.311, 7.286, -16.979], [-0.347, 1.583, -17.062], [-2.006, 5.962, -16.689], [-2.025, 8.593, -16.58], [1.987, 5.369, -16.183], [-2.027, 3.506, -16.102], [-0.041, 5.788, -14.854], [0.04, 11.453, -14.892], [-0.043, 8.682, -14.8], [0.02, 2.974, -14.834], [-2.005, 7.226, -14.539], [2.0, 7.228, -14.488], [1.986, 4.377, -13.758], [-2.001, 4.466, -13.714], [0.069, 1.491, -12.556], [-0.083, 7.178, -12.546], [0.006, 4.288, -11.841], [-0.019, 9.973, -11.85], [1.998, 7.164, -10.197], [-2.001, 7.137, -10.215], [0.028, 5.65, -9.831], [-0.029, 11.322, -9.832], [2.002, 8.443, -8.078], [-2.003, 8.443, -8.083], [-0.001, 9.868, -7.946], [0.0, 4.197, -7.944], [-2.004, 7.084, -6.011], [2.004, 7.084, -6.011], [0.0, 0.0, -6.011], [0.0, 5.667, -6.011], [0.0, 9.918, -4.007], [0.0, 4.25, -4.007], [-2.004, 8.501, -4.007], [-2.004, 2.834, -4.007], [-2.004, 7.084, -2.004], [2.004, 7.084, -2.004], [0.0, 0.0, -2.004], [0.0, 5.667, -2.004], [0.0, 9.918, 0.0], [0.0, 4.25, 0.0], [-2.004, 8.501, 0.0], [-2.004, 2.834, 0.0], [-2.004, 7.084, 2.004], [2.004, 7.084, 2.004], [0.0, 0.0, 2.004], [0.0, 5.667, 2.004], [0.0, 9.918, 4.007], [0.0, 4.25, 4.007], [2.004, 2.834, 4.007], [-2.004, 2.834, 4.007], [-2.004, 7.084, 6.011], [2.004, 7.084, 6.011], [0.0, 0.0, 6.011], [0.0, 5.667, 6.011], [0.027, 4.214, 7.949], [0.033, 9.885, 7.968], [-1.976, 8.478, 8.061], [2.032, 8.465, 8.064], [0.117, 11.467, 9.797], [0.129, 5.796, 9.773], [-1.888, 7.127, 10.082], [2.11, 7.136, 10.09], [0.988, 9.977, 11.797], [0.874, 4.282, 11.713], [1.175, 2.096, 12.445], [1.123, 7.821, 12.633], [-1.041, 9.535, 13.414], [3.148, 6.91, 13.457], [-0.937, 3.954, 13.592], [-0.927, 6.889, 13.624], [-2.924, 5.653, 13.759], [1.091, 5.618, 13.665], [3.055, 5.457, 15.365], [0.938, 1.565, 15.811], [1.197, 7.269, 15.548], [-0.927, 5.778, 15.749], [1.05, 4.402, 15.873], [1.061, 10.075, 15.83], [-0.945, 8.601, 15.912], [-0.946, 3.184, 16.102], [0.99, 3.176, 18.066], [0.988, 8.554, 17.789], [-0.85, 10.304, 17.954], [-1.2, 4.623, 18.161], [-1.01, 1.784, 18.192], [-1.023, 7.428, 18.104], [0.969, 6.006, 17.915], [-3.021, 6.297, 18.538], [3.064, 5.968, 20.191], [-1.034, 6.06, 20.28], [-2.995, 7.629, 20.671], [1.042, 7.455, 20.427], [1.016, 4.691, 20.033], [-2.994, 4.718, 20.679], [-1.032, 3.389, 20.416], [-0.919, 9.018, 20.16]]}}], "notes_on_the_results": {"notes": ["in cells 1, 2 and 3 the two interfaces together are rich in the semiconductor's anions, as the search could choose among a face's endings and add atoms; a real contact with fewer to draw on could have another barrier", "the chemical potentials given are in the middle of the range that the two crystals allow; the search could add or remove atoms at those, as if from a reservoir, and the interface energy includes what that gained; had the two crystals been their only source, with pure elements left over, the same cells would give about 1.4 J/m², or less if those elements reacted in turn", "at electron barriers under 0.22 eV the Fermi level is inside r²SCAN's own conduction band, whose electrons may hold the barrier up", "the calculated gap is 0.2 to 0.4 eV narrower than the measured one"]}, "run_times": ["structure search with the learned potential PET-MAD, 4 runs (98 to 230 atoms): 524 to 1,363 s each on 16 vCPUs (AMD EPYC).", "r²SCAN relaxation in our DFT code (230 atoms): 647 s on 60 vCPUs (AMD EPYC).", "r²SCAN single point in our DFT code (230 atoms): 1,221 s on 60 vCPUs (AMD EPYC).", "r²SCAN relaxation in our DFT code, 2 runs (98 to 154 atoms): 141 to 252 s each on 16 vCPUs (AMD EPYC).", "r²SCAN single point in our DFT code (154 atoms): 245 s on 60 vCPUs (AMD EPYC).", "r²SCAN single point in our DFT code (98 atoms): 190 s on 16 vCPUs (AMD EPYC)."]}